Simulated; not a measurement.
{"property": "formation energy and charge levels of a defect in a 2D semiconductor or insulator", "host": "monolayer MoTe₂ (2H)", "formula": "MoTe2", "defect": "Ga on a site of Mo", "symbol": "Ga_Mo", "series": ["Atoms on a site of Mo, in monolayer MoTe₂, with what is put in changing", "Monolayers with Ga on the site of a cation, with the host changing"], "method": "Plane-wave PAW DFT in our DFT code, on a free-standing monolayer that repeats only in its plane, with no symmetry and no vibrations. r²SCAN+rVV10 made 123 rough relaxations in a cell of 36 sites at one k-point, from different sites, remade bonds, random moves and net spins, and from the lowest neutral shapes among 120 relaxations in the learned potential PET-MAD and in another. r²SCAN+rVV10 relaxed the lowest few at each charge in the main cell of 108 sites at Γ, and HSE06, which has no dispersion here, relaxed the lowest few of those, and each charge's shape at the next. r²SCAN+rVV10 also tried HSE06's lowest. rev-vdW-DF2 relaxed only r²SCAN+rVV10's lowest, or failing that HSE06's. Each of these three functionals has its own lattice, which is held. Forces were brought under 0.025 eV/Å. The charges from −2 to +2 were tried. The screened hybrid is a single point on HSE06's structure. It is r²SCAN with a share of exact exchange that follows the sheet's calculated screening, from 5% at short range to 100% at long range. Spin–orbit coupling is only in the values that name it, which are single points with any moment along the normal. Each listed charge's lowest state in the main cell was tested by our DFT code's search for lower electronic states. A charged cell is corrected to a lone defect by our own form of the dielectric-slab correction (after Komsa and others, Phys. Rev. X 4, 031044), with r²SCAN+rVV10's static polarisabilities and the far atoms' potentials.", "lab_check_and_known_error": "This kind missed its lab check for levels, sites and ionisation energies, and passed it for the type of doping. The levels were measured by tunnelling in Mo and W dichalcogenides on substrates, while these sheets are free, and are themselves uncertain by 0.1 to 0.35 eV. With spin–orbit shifts added, HSE06's one-electron levels missed 21 measured depths by 0.30 eV on average (14% of the gap, against a mark of 10%), mostly by being shallower, and ordered 87% of clearly different pairs rightly. Its charge transition levels missed 12 by 0.29 eV (15%), the screened hybrid's by 0.27 (14%), and both ordered only 55% rightly. HSE06 had the measured type of doping in 24 of 26 cases, and the site, shape or spin in 10 of 14, some of them measured on thicker crystals, and two hosts' ionisation energies missed by 3% on average. Before doubtful measurements were set aside those were 25 of 29, 10 of 15 and, for three hosts, 6%. No formation energy was checked against a measurement. In r²SCAN+rVV10, and mostly in Mo and W dichalcogenides, a cell about twice as large moved formation energies and levels by 0.02 eV on average (under 1% of the mean energy or gap), though a shallow carrier's can move by 0.2. In that functional VASP repeated 49 formation energies to 0.02 eV on average (0.7% of their mean size), and 99 levels to under 0.01 eV (0.3% of the gap). In 59 cases from across this kind, a search with three times the starts found an HSE06 state that was over 0.1 eV lower (4% of a typical gap) at 10 of 195 charges, by up to 0.85 eV, though at none in a Mo or W dichalcogenide.", "definitions": "A defect counts as named while its guests stay near their sites and no other atom leaves its own by most of a bond. Other defects of the same atoms, such as swaps, weren't searched in full. Charge transition levels are thermodynamic, between the lowest shapes and spins found at each charge, and include the weakly screened energy of charging a sheet in vacuum. Of the band gaps, only the screened hybrid's and G₀W₀'s have that energy too, so a level just beyond another method's edge (a negative depth) can be inside a free sheet's gap. The screened hybrid's depths can be a few tenths of an eV too large, as its gap is mostly wider than G₀W₀'s and lacks spin–orbit coupling. A substrate or a dielectric would narrow the gap, and make donors and acceptors shallower. A carrier spreads over the cell if its mean weight on the outer half of the atoms is over 60% of that on all. A charge that is only such a carrier isn't counted, and a method that doesn't hold a charge has no value for its levels. A defect that is positive at mid-gap acts as a donor, and one that is negative as an acceptor, while a neutral one may still be a deep trap. There two charges are given where a level lies within 0.1 eV, and a neutral defect's spread carrier counts as given up. The screening length is 2π times the in-plane polarisability. One-electron levels are Kohn–Sham eigenvalues above that method's valence band, aligned by the far atoms with no charge correction. They're among the ten bands on either side of the last filled one, less those that spread over the cell. Without spin or spin–orbit coupling each holds two electrons. HSE06's solid reservoirs have r²SCAN+rVV10's cells, which are scaled to its own minimum unless they hold layers, chains or molecules. In a limit that is rich in one of the host's elements, the monolayer sets the other's, and no further compound is considered. A method in which the monolayer is unstable against its elements has no such limits. Heights count from the bent sheet, and nearest atoms are in Å from the defect's middle, with z along the normal. Moments are Hirshfeld's. A small v is a vacancy.", "notes": ["Ga_Mo(0) is counted, in r²SCAN+rVV10 and the runs that start from it, with another shape. There: One Ga lies 0.20 Å along the normal and 0.95 Å sideways from a site of Mo, with 5 Te at 2.66 (×2), 2.69 (×2) and 3.05 Å and 2 Mo at 2.85 Å. From it, that site's other neighbours are 1 Te at 3.76 Å.", "Ga_Mo(0) has another spin within 0.05 eV in HSE06, so its spin is undecided.", "Ga_Mo(-1) is counted, in r²SCAN+rVV10 and the runs that start from it, with a net spin of 0 μB and another shape. There: One Ga lies 0.36 Å along the normal and 0.67 Å sideways from a site of Mo, with 5 Te at 2.67 (×2), 2.71 (×2) and 2.76 Å and 2 Mo at 3.05 Å. From it, that site's other neighbours are 1 Te at 3.81 Å. The sheet bends by 0.1 Å across the cell.", "Ga_Mo(-1) has another spin within 0.05 eV in HSE06, so its spin is undecided.", "Ga_Mo(-1) has opposed moments in HSE06, which favours them, so it may be a broken-symmetry stand-in for the true spin state. Its largest moment is 0.7 μB there, and 0.5 in r²SCAN+rVV10.", "Ga_Mo(-2) has opposed moments in HSE06, which favours them, so it may be a broken-symmetry stand-in for the true spin state. Its largest moment is 0.8 μB there, and 0.7 in r²SCAN+rVV10.", "In HSE06 the level to the charge +2 lies well inside the valence band, and isn't listed."], "host_values": {"lattice_constants_Å": {"HSE06": [3.512], "r²SCAN+rVV10": [3.54], "rev-vdW-DF2": [3.538]}, "bonds_in_HSE06_Å": {"Mo–Te": [2.7]}, "band_gap_eV": {"HSE06": 1.57, "screened hybrid": 1.9, "r²SCAN+rVV10": 1.17, "rev-vdW-DF2": 1.11, "r²SCAN+rVV10 with spin–orbit coupling": 1.04, "G₀W₀ from r²SCAN, on HSE06's structure": 1.67}, "valence_band_from_the_vacuum_eV": {"HSE06": -5.22, "screened hybrid": -5.4, "r²SCAN+rVV10": -5.08, "rev-vdW-DF2": -5.08, "r²SCAN+rVV10 with spin–orbit coupling": -4.95}, "static_screening_length_in_r²SCAN+rVV10_Å": 67.6, "carriers_trapped_by_the_perfect_sheet": {"about": "In the same cells and methods, the sheet with no defect was searched for a pair of holes or of electrons that traps itself, from joined atoms and broken bonds, and in HSE06 for a single carrier, from a few distortions. A positive depth means that they are lower trapped than in the band, and a negative one that the state is metastable. No barrier to trapping was calculated, and none of this was checked against a measurement.", "states": [{"carriers": "an electron", "structure_in_HSE06": "No bond is made or broken. The largest moment is 0.78 μB, on Mo.", "transition": "(0/-1)", "below_the_conduction_band_eV": {"HSE06": -0.06, "screened hybrid": 0.02}}, {"carriers": "two electrons", "structure_in_HSE06": "No bond is made or broken. The largest moment is 0.80 μB, on Mo.", "transition": "(0/-2)", "below_the_conduction_band_eV": {"HSE06": -0.33, "screened hybrid": -0.24}}]}, "formation_energy_eV_per_formula_unit": {"HSE06": -1.0, "r²SCAN+rVV10": -0.66, "rev-vdW-DF2": -0.53}}, "formation_energy_when_neutral_eV": {"caution": "Some of these results are doubtful; see the notes after them.", "from solid Ga (Cmce) and bcc Mo": {"HSE06": 3.04, "r²SCAN+rVV10": 2.86, "rev-vdW-DF2": 2.93}, "on the two limits": "They are lower bounds, since a guest's own compounds with the host's elements may form first, which can raise them by several eV.", "Mo-rich, with Ga from solid Ga (Cmce)": {"HSE06": 3.04, "r²SCAN+rVV10": 2.86, "rev-vdW-DF2": 2.93}, "Te-rich, with Ga from solid Ga (Cmce)": {"HSE06": 2.04, "r²SCAN+rVV10": 2.2, "rev-vdW-DF2": 2.39}, "notes_on_the_results": {"caution": ["At the charge 0, r²SCAN+rVV10 has another shape or spin than HSE06, and rev-vdW-DF2 starts from that."]}}, "charge_with_the_Fermi_level_at_mid_gap": {"HSE06": "0 or -1", "screened hybrid": "0", "r²SCAN+rVV10": "0 or -1", "rev-vdW-DF2": "0 or -1"}, "charges_stable_within_the_gap": {"HSE06": [1, 0, -1, -2], "screened hybrid": [1, 0, -1, -2]}, "charge_transition_levels": [{"transition": "(+1/0)", "caution": "Some of these results are doubtful; see the notes after them.", "from_the_vacuum_eV": {"HSE06": -4.97, "screened hybrid": -5.04, "r²SCAN+rVV10": -5.06, "rev-vdW-DF2": -5.04, "r²SCAN+rVV10 with spin–orbit coupling": -5.05}, "above_the_valence_band_eV": {"HSE06": 0.25, "screened hybrid": 0.36, "r²SCAN+rVV10": 0.01, "rev-vdW-DF2": 0.04, "r²SCAN+rVV10 with spin–orbit coupling": -0.1}, "below_the_conduction_band_eV": {"HSE06": 1.32, "screened hybrid": 1.55, "r²SCAN+rVV10": 1.16, "rev-vdW-DF2": 1.07, "r²SCAN+rVV10 with spin–orbit coupling": 1.14}, "notes_on_the_results": {"caution": ["At the charge 0, r²SCAN+rVV10 has another shape or spin than HSE06, and rev-vdW-DF2 starts from that."]}}, {"transition": "(0/-1)", "from_the_vacuum_eV": {"HSE06": -4.38, "screened hybrid": -4.35, "r²SCAN+rVV10": -4.39, "rev-vdW-DF2": -4.48, "r²SCAN+rVV10 with spin–orbit coupling": -4.37}, "above_the_valence_band_eV": {"HSE06": 0.83, "screened hybrid": 1.05, "r²SCAN+rVV10": 0.69, "rev-vdW-DF2": 0.6, "r²SCAN+rVV10 with spin–orbit coupling": 0.57}, "below_the_conduction_band_eV": {"HSE06": 0.73, "screened hybrid": 0.85, "r²SCAN+rVV10": 0.49, "rev-vdW-DF2": 0.51, "r²SCAN+rVV10 with spin–orbit coupling": 0.46}, "notes_on_the_results": {"caution": ["At the charge 0, r²SCAN+rVV10 has another shape or spin than HSE06, and rev-vdW-DF2 starts from that. At the charge -1, r²SCAN+rVV10 has another shape or spin than HSE06, and rev-vdW-DF2 starts from that."]}}, {"transition": "(-1/-2)", "caution": "Some of these results are doubtful; see the notes after them.", "from_the_vacuum_eV": {"HSE06": -3.83, "screened hybrid": -3.75, "r²SCAN+rVV10": -3.78, "rev-vdW-DF2": -3.82, "r²SCAN+rVV10 with spin–orbit coupling": -3.75}, "above_the_valence_band_eV": {"HSE06": 1.38, "screened hybrid": 1.65, "r²SCAN+rVV10": 1.3, "rev-vdW-DF2": 1.26, "r²SCAN+rVV10 with spin–orbit coupling": 1.19}, "below_the_conduction_band_eV": {"HSE06": 0.18, "screened hybrid": 0.26, "r²SCAN+rVV10": -0.12, "rev-vdW-DF2": -0.15, "r²SCAN+rVV10 with spin–orbit coupling": -0.15}, "notes_on_the_results": {"caution": ["At the charge -1, r²SCAN+rVV10 has another shape or spin than HSE06, and rev-vdW-DF2 starts from that."]}}], "agreement_of_the_methods": "HSE06, r²SCAN+rVV10 and rev-vdW-DF2 agree on the sign of the formation energy from the elements, and span 0.18 eV, or 6% of the largest. HSE06, screened hybrid, r²SCAN+rVV10 and rev-vdW-DF2 agree on its charge at mid-gap, though a level lies close to there. From the vacuum, the 4 functionals' (+1/0) levels span 0.09 eV, or 6% of HSE06's gap. From the vacuum, the 4 functionals' (0/-1) levels span 0.13 eV, or 8% of HSE06's gap. From the vacuum, the 4 functionals' (-1/-2) levels span 0.08 eV, or 5% of HSE06's gap.", "states": [{"charge": 1, "method": "HSE06", "net_spin_μB": 2, "structure": "One Ga lies 1.11 Å sideways from a site of Mo, with 4 Te at 2.67 Å and 2 Mo at 2.73 Å. From it, that site's other neighbours are 2 Te at 3.37 Å. Of the host's atoms, these have drawn together: Te–Te from 3.57 to 2.73 Å.", "largest_moments_μB": ["Mo 0.64", "Mo 0.64", "Mo 0.34", "Mo 0.34", "Mo 0.19", "Mo 0.19", "Mo -0.16"], "Bader_charges_e": ["Ga +0.56"], "one_electron_levels_in_the_gap_eV": {"HSE06": ["1.06: up, empty, 71% on Mo, 28% on Te", "1.12: up, empty, 85% on Te, 13% on Mo", "1.31: up, empty, 60% on Mo, 37% on Te", "0.84: down, empty, 70% on Mo, 27% on Te", "0.96: down, empty, 69% on Mo, 30% on Te", "1.17: down, empty, 86% on Te, 13% on Mo"], "r²SCAN+rVV10 with spin–orbit coupling": ["0.35: empty", "0.44: empty", "0.57 (×2): empty", "0.68: empty", "0.92: empty"]}, "charge_correction_eV": 0.66, "nearest_atoms": ["Ga 0.00 0.00 0.00", "Te 0.00 3.09 1.36", "Te 0.00 3.09 -1.37", "Te 1.96 0.06 1.81", "Te 1.96 0.06 -1.82", "Te -1.96 0.06 1.81", "Te -1.96 0.06 -1.82", "Mo 1.79 -2.06 0.00", "Mo -1.79 -2.06 0.00", "Te 0.00 -2.99 1.81", "Te 0.00 -2.99 -1.81", "Mo -3.72 1.08 0.00", "Mo 3.72 1.08 0.00", "Mo -1.91 4.41 0.00", "Mo 1.91 4.41 0.00"], "next_states_found": [{"higher_by_eV": {"HSE06": 0.1}, "net_spin_μB": 4, "structure": "One Ga lies 0.22 Å along the normal and 0.41 Å sideways from a site of Mo, with 5 Te at 2.69 (×2) and 2.73 (×3) Å. From it, that site's other neighbours are 1 Te at 3.33 Å."}, {"higher_by_eV": {"HSE06": 0.11}, "net_spin_μB": 2, "structure": "One Ga lies 0.27 Å along the normal and 0.38 Å sideways from a site of Mo, with 5 Te at 2.68 (×2), 2.72 and 2.74 (×2) Å. From it, that site's other neighbours are 1 Te at 3.33 Å. Its moments are opposed (a broken-symmetry state), so this isn't a true gap between multiplets."}]}, {"charge": 0, "method": "HSE06", "net_spin_μB": 3, "structure": "One Ga lies 0.36 Å along the normal and 0.30 Å sideways from a site of Mo, with 5 Te at 2.66, 2.69 (×2) and 2.75 (×2) Å. From it, that site's other neighbours are 1 Te at 3.44 Å.", "largest_moments_μB": ["Mo 0.58", "Mo 0.58", "Mo 0.52", "Mo 0.52", "Mo 0.41", "Mo 0.41", "Mo 0.19"], "Bader_charges_e": ["Ga +0.76"], "one_electron_levels_in_the_gap_eV": {"HSE06": ["0.14 (×2): up, filled, 58% on Te, 40% on Mo", "1.04: up, empty, 73% on Mo, 26% on Te", "1.46: up, empty, 59% on Mo, 39% on Te", "1.52: up, empty, 58% on Mo, 40% on Te", "0.01: down, filled, 76% on Te, 19% on Mo, 5% on Ga", "0.18: down, filled, 73% on Te, 24% on Mo", "0.97: down, empty, 71% on Mo, 25% on Te", "1.08 (×2): down, empty, 67% on Mo, 32% on Te"], "r²SCAN+rVV10 with spin–orbit coupling": ["0.06: filled", "0.47: empty", "0.54: empty", "0.59: empty", "0.73: empty"]}, "nearest_atoms": ["Ga 0.00 0.00 -0.42", "Te -1.51 -1.20 1.55", "Te 0.28 1.91 1.55", "Te 2.06 -1.19 -1.61", "Te 0.27 2.17 -1.98", "Te -1.74 -1.32 -1.98", "Te 2.20 -1.27 1.90", "Mo -3.43 -0.19 -0.12", "Mo -1.55 3.07 -0.12", "Mo 2.12 -3.31 0.09", "Mo 3.93 -0.18 0.09", "Mo 2.08 3.08 -0.07", "Mo -1.62 -3.34 -0.07", "Te -3.27 1.89 -1.87"], "next_states_found": [{"higher_by_eV": {"HSE06": 0.01}, "net_spin_μB": 3, "structure": "One Ga lies 0.19 Å along the normal and 0.92 Å sideways from a site of Mo, with 5 Te at 2.66 (×2), 2.69 (×2) and 3.06 Å and 2 Mo at 2.85 Å. From it, that site's other neighbours are 1 Te at 3.69 Å. Of the host's atoms, these have drawn together: Te–Te from 3.57 to 3.16 Å."}, {"higher_by_eV": {"HSE06": 0.01}, "net_spin_μB": 1, "structure": "One Ga lies 0.17 Å along the normal and 0.89 Å sideways from a site of Mo, with 5 Te at 2.66 (×2), 2.68 (×2) and 3.06 Å and 2 Mo at 2.87 Å. From it, that site's other neighbours are 1 Te at 3.65 Å. Its moments are opposed (a broken-symmetry state), so this isn't a true gap between multiplets."}]}, {"charge": -1, "method": "HSE06", "net_spin_μB": 2, "structure": "One Ga lies 0.38 Å along the normal and 0.38 Å sideways from a site of Mo, with 5 Te at 2.67 (×2), 2.68, 2.73 and 2.75 Å. From it, that site's other neighbours are 1 Te at 3.54 Å.", "largest_moments_μB": ["Mo 0.69", "Mo -0.68", "Mo 0.62", "Mo 0.57", "Mo 0.53", "Mo 0.43", "Mo 0.19"], "Bader_charges_e": ["Ga +0.76"], "one_electron_levels_in_the_gap_eV": {"HSE06": ["0.17: up, filled, 53% on Mo, 45% on Te", "0.20: up, filled, 61% on Te, 36% on Mo", "0.23: up, filled, 49% on Mo, 49% on Te", "1.12: up, empty, 67% on Mo, 31% on Te", "1.53: up, empty, 58% on Mo, 40% on Te", "0.03: down, filled, 76% on Te, 19% on Mo, 5% on Ga", "0.18: down, filled, 56% on Te, 41% on Mo", "0.22: down, filled, 49% on Te, 48% on Mo", "1.05: down, empty, 68% on Mo, 28% on Te", "1.27: down, empty, 68% on Mo, 31% on Te"], "r²SCAN+rVV10 with spin–orbit coupling": ["0.01: filled", "0.10 (×2): filled", "0.18 (×2): filled", "0.59 (×2): empty", "0.97 (×2): empty"]}, "charge_correction_eV": 0.66, "nearest_atoms": ["Ga 0.00 0.00 -0.44", "Te -1.40 -1.24 1.54", "Te 0.35 1.86 1.55", "Te 2.11 -1.23 -1.56", "Te 0.35 2.13 -2.00", "Te -1.67 -1.37 -2.01", "Te 2.27 -1.32 1.92", "Mo -3.34 -0.22 -0.14", "Mo -1.48 3.02 -0.14", "Mo 4.00 -0.23 0.11", "Mo 2.14 3.03 -0.07", "Mo 2.26 -3.35 0.10", "Mo -1.60 -3.37 -0.08", "Te -3.21 1.85 -1.89"], "next_states_found": [{"higher_by_eV": {"HSE06": 0.02}, "net_spin_μB": 0, "structure": "One Ga lies 0.34 Å along the normal and 0.35 Å sideways from a site of Mo, with 5 Te at 2.68 (×3) and 2.73 (×2) Å. From it, that site's other neighbours are 1 Te at 3.48 Å. Its moments are opposed (a broken-symmetry state), so this isn't a true gap between multiplets."}, {"higher_by_eV": {"HSE06": 0.04}, "net_spin_μB": 2, "structure": "One Ga lies on a site of Mo, with 6 Te at 2.78 (×3) and 2.80 (×3) Å. Its moments are opposed (a broken-symmetry state), so this isn't a true gap between multiplets."}]}, {"charge": -2, "method": "HSE06", "net_spin_μB": 1, "structure": "One Ga lies 0.34 Å along the normal and 0.36 Å sideways from a site of Mo, with 5 Te at 2.67 (×3), 2.70 and 2.74 Å. From it, that site's other neighbours are 1 Te at 3.47 Å.", "largest_moments_μB": ["Mo 0.80", "Mo 0.74", "Mo -0.73", "Mo -0.69", "Mo 0.58", "Mo 0.56", "Mo -0.18"], "Bader_charges_e": ["Ga +0.77"], "one_electron_levels_in_the_gap_eV": {"HSE06": ["0.15: up, filled, 52% on Te, 44% on Mo", "0.18: up, filled, 61% on Mo, 37% on Te", "0.25: up, filled, 61% on Mo, 37% on Te", "0.33: up, filled, 69% on Te, 28% on Mo", "1.34: up, empty, 54% on Mo, 44% on Te", "0.07: down, filled, 62% on Te, 34% on Mo", "0.19 (×2): down, filled, 58% on Te, 40% on Mo", "0.33: down, filled, 62% on Mo, 35% on Te", "1.39: down, empty, 68% on Mo, 31% on Te"], "r²SCAN+rVV10 with spin–orbit coupling": ["0.05: filled", "0.16 (×2): filled", "0.19: filled", "0.24: filled", "0.27 (×2): filled", "0.82: empty", "0.99: empty"]}, "charge_correction_eV": 2.63, "nearest_atoms": ["Ga 0.00 0.00 -0.40", "Te 0.35 1.85 1.53", "Te 2.09 -1.20 -1.56", "Te -1.45 -1.25 1.56", "Te 0.33 2.12 -1.99", "Te -1.69 -1.36 -1.98", "Te 2.25 -1.30 1.91", "Mo -3.37 -0.23 -0.12", "Mo -1.49 3.05 -0.13", "Mo 3.99 -0.23 0.09", "Mo 2.27 -3.33 0.10", "Mo 2.12 3.08 -0.09", "Mo -1.67 -3.37 -0.07", "Te -3.22 1.85 -1.86"], "next_states_found": [{"higher_by_eV": {"HSE06": 0.04}, "net_spin_μB": 1, "structure": "One Ga lies on a site of Mo, with 6 Te at 2.74, 2.76, 2.79 (×2) and 2.81 (×2) Å. Its moments are opposed (a broken-symmetry state), so this isn't a true gap between multiplets."}, {"higher_by_eV": {"HSE06": 0.17}, "net_spin_μB": 3, "structure": "One Ga lies 0.32 Å along the normal and 0.55 Å sideways from a site of Mo, with 5 Te at 2.67 (×2), 2.69 (×2) and 2.73 Å and 2 Mo at 3.17 Å. From it, that site's other neighbours are 1 Te at 3.66 Å. The sheet bends by 0.1 Å across the cell."}]}], "lowest_neutral_shapes_of_the_search": [{"method": "r²SCAN+rVV10, roughly, in the small cell", "above_the_lowest_eV": 0.0, "net_spin_μB": 3, "structure": "One Ga lies 0.21 Å along the normal and 0.90 Å sideways from a site of Mo, with 5 Te at 2.67 (×2), 2.71 (×2) and 2.98 Å and 2 Mo at 2.84 and 2.87 Å. From it, that site's other neighbours are 1 Te at 3.73 Å."}, {"method": "r²SCAN+rVV10, roughly, in the small cell", "above_the_lowest_eV": 0.03, "net_spin_μB": 1, "structure": "One Ga lies 0.38 Å along the normal and 0.37 Å sideways from a site of Mo, with 5 Te at 2.66 (×2), 2.68, 2.74 and 2.83 Å. From it, that site's other neighbours are 1 Te at 3.45 Å."}, {"method": "r²SCAN+rVV10, roughly, in the small cell", "above_the_lowest_eV": 0.06, "net_spin_μB": 1, "structure": "One Ga lies 0.68 Å along the normal and 0.26 Å sideways from a site of Mo, with 4 Te at 2.58, 2.60 (×2) and 2.67 Å. From it, that site's other neighbours are 2 Te at 3.35 and 3.48 Å."}, {"method": "r²SCAN+rVV10, roughly, in the small cell", "above_the_lowest_eV": 0.06, "net_spin_μB": 3, "structure": "One Ga lies on a site of Mo, with 6 Te at 2.79 (×2), 2.80 (×2) and 2.82 (×2) Å."}], "run_times": ["r²SCAN+rVV10 single point in our DFT code (36 atoms): 14 s on 4 vCPUs (AMD EPYC).", "r²SCAN+rVV10 rough relaxations of the search, up to eight in turn, in our DFT code, 27 runs (36 atoms): 52 to 1,554 s each on 4 vCPUs (AMD EPYC 9755).", "relaxations with a learned potential, and not DFT (36 atoms): 6 s on one shared H100.", "relaxations with the learned potential PET-MAD, and not DFT (36 atoms): 49 s on 16 vCPUs (Intel Xeon).", "r²SCAN+rVV10 single point in our DFT code, 7 runs (108 atoms): 43 to 269 s each on 16 vCPUs (AMD EPYC, AMD EPYC 9755, Intel Xeon 6975P-C).", "r²SCAN+rVV10 relaxation in our DFT code, 24 runs (108 atoms): 165 to 864 s each on 16 vCPUs (AMD EPYC 9755, Intel Xeon 6975P-C).", "HSE06 single point in our DFT code (108 atoms): 14 s on one H100.", "HSE06 relaxation in our DFT code, 28 runs (108 atoms): 16 to 99 s each on one H100.", "HSE06 search for a lower electronic state in our DFT code, 9 runs (108 atoms): 49 to 63 s each on one H100.", "r²SCAN+rVV10 search for a lower electronic state in our DFT code, 12 runs (108 atoms): 544 to 3,737 s each on 16 vCPUs (AMD EPYC 9755, Intel Xeon 6975P-C).", "screened hybrid single point in our DFT code (108 atoms): 31 s on one H200.", "screened hybrid single point with a search for a lower electronic state in our DFT code, 5 runs (108 atoms): 130 to 160 s each on one H100.", "rev-vdW-DF2 single point in our DFT code (108 atoms): 26 s on 16 vCPUs (AMD EPYC).", "rev-vdW-DF2 relaxation with a search for a lower electronic state in our DFT code, 5 runs (108 atoms): 337 to 472 s each on 16 vCPUs (AMD EPYC 9755, Intel Xeon 6975P-C).", "r²SCAN+rVV10 spin–orbit single point in our DFT code (108 atoms): 15 s on one H200.", "r²SCAN+rVV10 spin–orbit single point with a search for a lower electronic state in our DFT code, 5 runs (108 atoms): 56 to 72 s each on one H100."]}